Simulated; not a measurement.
{"formula": "Ca5Rh19P12", "space_group": "P-62m", "property": "relaxed structure and formation energy", "method": {"name": "r²SCAN", "program": "dft", "known_error": "On compounds other than oxides and halides in our tests, it missed measured formation enthalpies by 0.06 eV per atom and volumes by 1.6% on average. Its competing phases and elements may have used any of our builds. Put on one zero, their energies agreed within 0.13 meV per atom in nine of ten, but about one magnetic run in fifty ended in another state."}, "notes": ["A learned potential took the relaxation's first steps, and DFT finished it. No distortion of lower symmetry was looked for, except any that an order of spins or orbitals brings, so the crystal may be unstable against one.", "The hull is built from a list of measured and predicted phases of these elements, in the same method. Most of those were relaxed by a learned potential and then loosely by DFT, which in a few left the potential's cell as it was.", "In our tests the cohesive energies of 22 transition metals missed by 0.4 eV per atom on average, and a compound carries its elements' errors in proportion.", "The states at the Fermi level are averaged over about 0.1 eV.", "A label such as Ca1 counts that element's sites, in the structure's order.", "The formation energy is relative to fcc Ca, fcc Rh and black P (measured enthalpies usually start from red P or else from white P, which lies higher).", "Our list of phases has no other structure of this formula, so none was compared."], "structure": {"cell": {"a": 12.598, "c": 3.9}, "sites": [["Ca", "2c", "1/3", "2/3", 0], ["Ca", "3g", 0.1836, 0, 0.5], ["Rh", "1a", 0, 0, 0], ["Rh", "3f", 0.5459, 0, 0], ["Rh", "3g", 0.7159, 0, 0.5], ["Rh", "6j", 0.1808, 0.8039, 0], ["Rh", "6k", 0.1295, 0.4887, 0.5], ["P", "3f", 0.3658, 0, 0], ["P", "3f", 0.8188, 0, 0], ["P", "6k", 0.1681, 0.6861, 0.5]], "relaxed_in": "r²SCAN", "before_relaxation": {"source": "a measured one from the Crystallography Open Database", "space_group": "P-62m", "cell": {"a": 12.592, "c": 3.882}, "sites": [["Ca", "2c", "1/3", "2/3", 0], ["Ca", "3g", 0.1842, 0, 0.5], ["Rh", "1a", 0, 0, 0], ["Rh", "3f", 0.5465, 0, 0], ["Rh", "3g", 0.7157, 0, 0.5], ["Rh", "6j", 0.1804, 0.8039, 0], ["Rh", "6k", 0.1292, 0.4876, 0.5], ["P", "3f", 0.3657, 0, 0], ["P", "3f", 0.8188, 0, 0], ["P", "6k", 0.1673, 0.6849, 0.5]]}}, "values": {"formation_energy_eV_per_atom": -1.03, "energy_above_hull_meV_per_atom": 0, "cohesive_energy_eV_per_atom": 5.32, "band_gap_eV": 0.0, "states_at_fermi_level_per_eV_per_atom": 0.59, "unenhanced_sommerfeld_coefficient_mJ_per_K2_per_mol_of_atoms": 1.4, "density_g_per_cm3": 7.83, "volume_Å3_per_atom": 14.89, "magnetic_order": "none", "dimensions_of_bonding": 3, "is_polar": false, "nearest_neighbours_Å": {"Rh–P": 2.27, "Ca–P": 2.95}, "neighbours": {"Ca1": "6 P at 2.95 Å [CaP₆ trigonal prism]", "Ca2": "6 P at 3.01 Å and 2 Rh at 3.02 Å [CaP₆ trigonal prism]", "Rh1": "3 P at 2.28 Å [RhP₃ trigonal plane]", "Rh2": "5 P (1 at 2.27 and 4 at 2.77 Å) and 8 Rh (4 at 2.86, 2 at 2.89 and 2 at 2.90 Å)", "Rh3": "4 P (2 at 2.33 and 2 at 2.34 Å) and 6 Rh (4 at 2.77 and 2 at 2.90 Å) [RhP₄ tetrahedron, angles 104 to 113°]", "Rh4 and Rh5": "4 P at 2.28 to 2.52 Å and 5 Rh at 2.77 to 2.89 Å [RhP₄ tetrahedron, uneven bonds, angles 102 to 113°]", "P1": "7 Rh (1 at 2.27, 2 at 2.40 and 4 at 2.52 Å) and 2 Ca at 3.01 Å", "P2": "5 Rh (1 at 2.28, 2 at 2.34 and 2 at 2.38 Å) and 4 Ca at 3.01 Å", "P3": "7 Rh (5 at 2.28 to 2.41 and 2 at 2.77 Å) and 2 Ca at 2.95 Å"}, "shortest_distances_of_other_pairs_Å": {"Ca–Ca": 3.9}, "lowest_mixture_of_other_formulas": [{"formula": "Ca2Rh12P7", "space_group": "P-6", "share_of_atoms": 0.817, "formation_energy_eV_per_atom": -0.942, "structure_is_by_analogy": true}, {"formula": "CaRhP", "space_group": "P2_13", "share_of_atoms": 0.183, "formation_energy_eV_per_atom": -1.158, "structure_is_from": "OQMD"}], "energy_above_that_mixture_meV_per_atom": -48}, "measured": ["Measured at an unlisted temperature: a = 12.592 Å and c = 3.882 Å (Wurth et al., Zeitschrift für anorganische und allgemeine Chemie 628, 661, 2002; COD 1536715). The relaxed volume is 0.6% larger. In the measured cell, the relaxed fractional coordinates put every atom within 0.02 Å of its measured place.", "Measured: volume 14.81 Å³/atom (diffraction)."], "notes_on_the_results": {"notes": ["Through its 6 P, Ca1 shares faces with 2 Ca, edges with 12 Rh, and corners with 18 Rh. Through its 6 P, Ca2 shares faces with 2 Ca, edges with 2 Ca and 10 Rh, and corners with 4 Ca (Ca–P–Ca 136°) and 14 Rh. Through its 3 to 5 P, each Rh shares edges with 2 to 6 Ca and 0 to 10 Rh, and corners with 0 to 8 Ca and 8 to 14 Rh (Rh–P–Rh 102 to 146°).", "The relaxed crystal is itself among the listed phases, one from the Materials Project, and the Materials Project or the COD lists a sample in its space group.", "No lower state came from starting with parallel or opposed spins."]}, "run_times": {"relaxation_and_ground_state": ["The learned potential PET-MAD, first guess at the structure, which DFT may not use (36 atoms): 12 s on 4 vCPUs (AMD EPYC).", "r²SCAN single point, 2 runs (36 atoms): 82 s (81 k-points, light settings) and 3.4 min (24 k-points, spin-polarised) on 4 vCPUs (AMD EPYC).", "r²SCAN single point, 8 runs: from 23 s (36 atoms, 90 k-points, light settings) to 2.5 min (72 atoms, 45 k-points, spin-polarised, light settings) on 16 vCPUs (AMD EPYC), summing to 9.4 min.", "r²SCAN relaxation (36 atoms, 90 k-points, 5 steps): 52 s on 16 vCPUs (AMD EPYC).", "r²SCAN single point with band energies (36 atoms, 160 k-points, bands at 76 k-points): 1.8 min on 16 vCPUs (AMD EPYC).", "Together these used 3.5 vCPU-hours."]}}